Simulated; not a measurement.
{"formula": "LaRu2GaC", "space_group": "Cmcm", "property": "relaxed structure and formation energy", "method": {"name": "r²SCAN", "program": "dft", "known_error": "On alloys and other crystals with few anions or none in our tests, it missed measured formation enthalpies by 0.05 eV per atom and volumes by 1.5% on average. Its competing phases and elements may have used any of our builds. Put on one zero, their energies agreed within 0.13 meV per atom in nine of ten, but about one magnetic run in fifty ended in another state."}, "notes": ["A learned potential took the relaxation's first steps, and DFT finished it. No distortion of lower symmetry was looked for, except any that an order of spins or orbitals brings, so the crystal may be unstable against one.", "The hull is built from a list of measured and predicted phases of these elements, in the same method. Most of those were relaxed by a learned potential and then loosely by DFT, which in a few left the potential's cell as it was.", "In our tests the cohesive energies of 22 transition metals missed by 0.4 eV per atom on average, and a compound carries its elements' errors in proportion.", "The states at the Fermi level are averaged over about 0.1 eV.", "Our list of phases has no other structure of this formula, so none was compared."], "values": {"formation_energy_eV_per_atom": -0.421, "energy_above_hull_meV_per_atom": 0, "cohesive_energy_eV_per_atom": 5.82, "band_gap_eV": 0.0, "states_at_fermi_level_per_eV_per_atom": 0.85, "unenhanced_sommerfeld_coefficient_mJ_per_K2_per_mol_of_atoms": 2.01, "density_g_per_cm3": 8.39, "volume_Å3_per_atom": 16.74, "magnetic_order": "none", "dimensions_of_bonding": 3, "is_polar": false, "nearest_neighbours_Å": {"Ru–C": 1.86, "Ru–Ga": 2.57, "La–C": 2.81}, "neighbours": {"La": "4 C at 2.81 Å, 3 Ga (1 at 3.09 and 2 at 3.22 Å), 10 Ru (4 at 3.30, 4 at 3.45 and 2 at 3.46 Å) and 2 La at 3.82 Å", "Ru": "1 C at 1.86 Å, 3 Ga (1 at 2.57 and 2 at 2.59 Å), 3 Ru (1 at 2.78 and 2 at 2.96 Å) and 5 La (2 at 3.30, 2 at 3.45 and 1 at 3.46 Å)", "Ga": "6 Ru (2 at 2.57 and 4 at 2.59 Å) and 3 La (1 at 3.09 and 2 at 3.22 Å)", "C": "2 Ru at 1.86 Å (180° apart) and 4 La at 2.81 Å [CRu₂La₄ octahedron, uneven bonds, angles 85 to 95°]"}, "lowest_mixture_of_other_formulas": [{"formula": "La2Ru2Ga2C", "space_group": "C2/m", "share_of_atoms": 0.7, "formation_energy_eV_per_atom": -0.6, "structure_is_from": "Alexandria"}, {"formula": "Ru", "share_of_atoms": 0.2}, {"formula": "C", "share_of_atoms": 0.1}], "energy_above_that_mixture_meV_per_atom": -1}, "structure": {"cell": {"a": 4.134, "b": 11.117, "c": 7.283}, "sites": [["La", "4c", 0, 0.4483, 0.25], ["Ru", "8f", 0, 0.1629, 0.0593], ["Ga", "4c", 0, 0.7264, 0.25], ["C", "4a", 0, 0, 0]], "relaxed_in": "r²SCAN", "before_relaxation": {"source": "a calculated one from the Alexandria database", "space_group": "Cmcm", "cell": {"a": 4.132, "b": 11.194, "c": 7.357}, "sites": [["La", "4c", 0, 0.4489, 0.25], ["Ru", "8f", 0, 0.1633, 0.0583], ["Ga", "4c", 0, 0.7264, 0.25], ["C", "4a", 0, 0, 0]]}}, "notes_on_the_results": {"notes": ["Through its 4 C, La shares edges with 4 La, and corners with 4 La (La–C–La 180°). That count leaves out Ru and Ga.", "The formation energy is relative to double hcp La, hcp Ru, α-Ga and graphite.", "The relaxed crystal is itself among the listed phases, one from Alexandria.", "No lower state came from starting with parallel or opposed spins."]}, "run_times": {"relaxation_and_ground_state": ["The learned potential PET-MAD, first guess at the structure, which DFT may not use (10 atoms): 15 s on 4 vCPUs (AMD EPYC).", "r²SCAN single point, 11 runs (10 atoms): from 12 s (240 k-points, light settings) to 30 s (240 k-points, spin-polarised, light settings) on 4 vCPUs (AMD EPYC), summing to 4.2 min.", "r²SCAN single point, 6 runs (spin-polarised, light settings): from 10 s (10 atoms, 240 k-points) to 15 s (20 atoms, 120 k-points) on 16 vCPUs (AMD EPYC), summing to 76 s.", "r²SCAN relaxation (10 atoms, 240 k-points, 6 steps): 13 s on 16 vCPUs (AMD EPYC).", "r²SCAN single point with band energies (10 atoms, 300 k-points, bands at 244 k-points): 10 s on 16 vCPUs (AMD EPYC).", "Together these used 44 vCPU-minutes."]}}